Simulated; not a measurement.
{"formula": "Na2GaBSe4", "space_group": "I-4", "property": "orbital make-up of the electronic states", "method": {"name": "r²SCAN, with Löwdin's projections of the states", "program": "our DFT code", "known_error": "In our tests on 61 crystals, our DFT code and VASP agreed within 0.05 eV on a centre and 1 point on a share nine times in ten, but another choice of orbitals often changes a share by 10 to 60% of itself, and typically moves a centre by 0.1 eV, or by 0.3 for an early metal's d and 0.7 for a metal's p."}, "notes": ["Our DFT code projects the states on free atoms' orbitals, made orthogonal by Löwdin's method, and our own script averages over energy, so counts and shares are approximate.", "A shell's centre is the mean energy of the middle 80% of its filled states, over all its element's atoms, and its marks are the means around their 10% and 90% points. Its count includes its share of the bonds, so a formally empty shell has one too.", "Energies are from the valence-band top, and states are counted down to −17 eV. A shell may have gaps between its marks, so its centre is a mean and needn't be a level. Weight in a distant band can pull a mark far out, and the centre too.", "The shares of the highest filled and the lowest empty state are means over any states that are degenerate with them. Those within 0.3 eV can differ, since a flatter band nearby can outweigh that state.", "These states are calculated without spin–orbit coupling, which would split Se 4p.", "The remaining notes are on the crystal's structure and ground state.", "The gap in r²SCAN is typically 20 to 30% too narrow, by our tests."], "caution": "Some of these results are doubtful; see the notes after them.", "values": {"filled_shells": {"Ga 4s": {"electrons_per_atom": 1.0, "centre_eV": -7.05, "lower_mark_eV": -13.2, "upper_mark_eV": -3.2}, "Ga 4p": {"electrons_per_atom": 1.8, "centre_eV": null, "lower_mark_eV": null, "upper_mark_eV": -1.4}, "B 2p": {"electrons_per_atom": 2.3, "centre_eV": null, "lower_mark_eV": null, "upper_mark_eV": -2.1}, "Se 4p": {"electrons_per_atom": 4.6, "centre_eV": -2.19, "lower_mark_eV": -5.5, "upper_mark_eV": -0.6}}, "shares_within_0.3_eV_of_the_valence_band_top_percent": {"Se 4p": 94, "B 2p": 2, "Ga 4p": 1, "the rest": 3}, "shares_within_0.3_eV_of_the_conduction_band_bottom_percent": {"Se 4p": 23, "Ga 4s": 18, "B 2p": 1, "the rest": 58}, "shares_of_the_highest_filled_state_percent": {"Se 4p": 97, "B 2p": 2, "the rest": 2}, "shares_of_the_lowest_empty_state_percent": {"Se 4p": 17, "Ga 4s": 16, "the rest": 67}}, "structure": {"cell": {"a": 6.465, "c": 8.833}, "sites": [["Na", "2a", 0, 0, 0], ["Na", "2c", 0, 0.5, 0.25], ["Ga", "2b", 0, 0, 0.5], ["B", "2d", 0, 0.5, 0.75], ["Se", "8g", 0.1695, 0.2805, 0.6312]], "relaxed_in": "r²SCAN", "starting_structure": "a calculated one from the Alexandria database"}, "ground_state": {"method": "r²SCAN", "program": "our DFT code", "energy_above_hull_meV_per_atom": 39, "magnetic_order": "none"}, "notes_on_the_results": {"notes": ["Part of Ga 4p lies far down, among the s bands, which pull its lower mark down to −12.9 eV, and can pull its centre too, which comes out at −5.22 eV, so neither is given as a value.", "Part of B 2p lies far down, among the s bands, which pull its lower mark down to −12.6 eV, and can pull its centre too, which comes out at −5.71 eV, so neither is given as a value.", "The rest of the states lies in shells that aren't named, such as most elements' outer s, or in no orbital, as between the atoms. At the conduction-band bottom it is so large that the named shells are a poor description. Most metals' empty p shells aren't projected on, so their neighbours' counts and shares take in part of that weight."]}, "run_times": {"this_property": ["Our DFT code, r²SCAN single point with density of states (8 atoms, 6×6×6 k-mesh, 12×12×12 k-mesh for the density of states): 44 s on 16 vCPUs (Intel Xeon)."]}}